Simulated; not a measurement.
{"formula": "KHg(CN)2Cl·H2O", "space_group": "Pnma", "property": "electric field gradients and quadrupole couplings", "method": {"name": "r²SCAN+rVV10", "program": "dft", "known_error": "These runs use's own PAW data, which differ from the ground state's."}, "notes": ["The gradients are for atoms at rest. Vzz is the tensor's principal value of largest size. A coupling is the size of eQVzz/h, for the isotope's tabulated quadrupole moment Q (Stone, IAEA, INDC(NDS)-0833, 2021). A site's number counts its element's sites in the structure's order.", "Spin–orbit coupling is left out, which can move the gradients at and beside Hg. In our tests it moved some heavy elements' by next to nothing, and Bi's in Bi₂Se₃ by over half.", "We haven't compared a gradient at Hg with measurement, so the known error doesn't cover it.", "Our tests had no ²H, and no ¹⁴N in a molecule. Where water or a CH₃, NH₃ or NH₄ group turns, a measured coupling is an average, and can be far smaller.", "The remaining notes are on the crystal's structure and ground state.", "The gap in r²SCAN+rVV10 is typically 20 to 30% too narrow, by our tests.", "With spin–orbit coupling a gap in r²SCAN+rVV10 is usually too narrow, so it needn't be nearer the real one than the gap without."], "caution": "Some of these results are doubtful; see the notes after them.", "values": {"sites": {"K": {"Vzz_1e21_V_per_m2": -1.67, "asymmetry": 0.49, "isotope": "39K", "quadrupole_coupling_size_MHz": 2.43, "highest_NQR_line_MHz": 1.26}, "Hg": {"Vzz_1e21_V_per_m2": -86.5, "asymmetry": 0.06, "Vzz_axis": "towards a neighbouring C", "isotope": "201Hg", "quadrupole_coupling_size_MHz": 810, "highest_NQR_line_MHz": 405}, "C1": {"Vzz_1e21_V_per_m2": -5.47, "asymmetry": 0.03}, "C2": {"Vzz_1e21_V_per_m2": -5.47, "asymmetry": 0.0}, "O": {"Vzz_1e21_V_per_m2": -14.8, "asymmetry": 0.82, "isotope": "17O", "quadrupole_coupling_size_MHz": 9.14, "highest_NQR_line_MHz": 2.49}, "N1": {"Vzz_1e21_V_per_m2": -8.85, "asymmetry": 0.05, "isotope": "14N", "quadrupole_coupling_size_MHz": 4.37, "highest_NQR_line_MHz": 3.34}, "N2": {"Vzz_1e21_V_per_m2": -8.61, "asymmetry": 0.02, "isotope": "14N", "quadrupole_coupling_size_MHz": 4.26, "highest_NQR_line_MHz": 3.22}, "H1": {"Vzz_1e21_V_per_m2": 4.16, "asymmetry": 0.11, "isotope": "2H", "quadrupole_coupling_size_MHz": 0.287, "highest_NQR_line_MHz": 0.223}, "H2": {"Vzz_1e21_V_per_m2": 3.56, "asymmetry": 0.14, "isotope": "2H", "quadrupole_coupling_size_MHz": 0.246, "highest_NQR_line_MHz": 0.193}, "Cl": {"Vzz_1e21_V_per_m2": -3.49, "asymmetry": 0.59, "isotope": "35Cl", "quadrupole_coupling_size_MHz": 6.89, "highest_NQR_line_MHz": 3.64}}}, "structure": {"cell": {"a": 8.884, "b": 4.156, "c": 18.402}, "sites": [["K", "4c", 0.2162, 0.25, 0.0192], ["Hg", "4c", 0.0199, 0.25, 0.746], ["C", "4c", 0.0468, 0.25, 0.6357], ["C", "4c", 0.4888, 0.25, 0.6441], ["O", "4c", 0.2249, 0.25, 0.4286], ["N", "4c", 0.0635, 0.25, 0.5733], ["N", "4c", 0.4675, 0.25, 0.582], ["H", "4c", 0.1172, 0.25, 0.4349], ["H", "4c", 0.239, 0.25, 0.376], ["Cl", "4c", 0.2343, 0.25, 0.2573]], "relaxed_in": "r²SCAN+rVV10", "starting_structure": "a calculated one from the Materials Cloud three-dimensional crystals database, as copied in the data set Massive Atomic Diversity"}, "ground_state": {"method": "r²SCAN+rVV10", "program": "dft", "energy_above_hull_meV_per_atom": 298, "magnetic_order": "none"}, "notes_on_the_results": {"notes": ["Among the atoms of Hg, Vzz lies along 2 different directions.", "Where the asymmetry is near 1, Vzz's sign and axis say little."]}, "run_times": {"this_property": ["r²SCAN+rVV10 single point with electric field gradients (40 atoms, 72 k-points): 80 s on 4 vCPUs (Intel Xeon)."]}}